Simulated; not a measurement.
{"formula": "Hf3O3N2", "space_group": "Cm", "property": "point defect", "of": {"defect": "O vacancy", "site": ["O", "2a", 0.9054, 0, 0.8198]}, "method": {"name": "HSE06 supercell at one k-point, with the atoms held where r²SCAN left them after a search in PBEsol, and corrected for its size", "program": "VASP 6.6.1, with our DFT code for the band gap and the permittivities, and pydefect 0.10.1 for the correction", "known_error": "Seven anion vacancies' levels were 0.5 eV from measured ones on average."}, "notes": ["The remaining notes are on the crystal's structure and ground state.", "The gap in r²SCAN is typically 20 to 30% too narrow, by our tests."], "caution": "Some of these results are doubtful; see the notes after them.", "values": {"host_band_gap_eV": 4.55, "stable_charges": [2, 1, 0, -1, -2], "transition_levels": [{"charges": "+2/+1", "above_valence_band_eV": 2.18, "below_conduction_band_eV": 2.36}, {"charges": "+1/0", "above_valence_band_eV": 2.72, "below_conduction_band_eV": 1.83}, {"charges": "0/-1", "above_valence_band_eV": 4.09, "below_conduction_band_eV": 0.45}, {"charges": "-1/-2", "above_valence_band_eV": 4.38, "below_conduction_band_eV": 0.16}]}, "structure": {"cell": {"a": 10.568, "b": 3.988, "c": 10.609, "beta": 90.64}, "sites": [["Hf", "2a", 0, 0, 0], ["Hf", "2a", 0.0063, 0, 0.3844], ["Hf", "2a", 0.055, 0, 0.6908], ["Hf", "2a", 0.6798, 0, 0.1912], ["Hf", "2a", 0.7188, 0, 0.4992], ["Hf", "2a", 0.7263, 0, 0.8844], ["O", "2a", 0.1095, 0, 0.1823], ["O", "2a", 0.5532, 0, 0.0202], ["O", "2a", 0.6149, 0, 0.6883], ["O", "2a", 0.8179, 0, 0.3276], ["O", "2a", 0.9054, 0, 0.8198], ["O", "2a", 0.9073, 0, 0.5551], ["N", "2a", 0.1588, 0, 0.8652], ["N", "2a", 0.1623, 0, 0.5205], ["N", "2a", 0.5637, 0, 0.3606], ["N", "2a", 0.8168, 0, 0.0552]], "relaxed_in": "r²SCAN", "starting_structure": "a calculated one from the Alexandria database"}, "ground_state": {"method": "r²SCAN", "program": "our DFT code", "energy_above_hull_meV_per_atom": 58, "magnetic_order": "none"}, "notes_on_the_results": {"notes": ["Charges from +2 to −2 were calculated, in a supercell of 80 atoms whose images lie 10.6 Å apart. There, at one mean-value k-point, away from Γ, VASP relaxed twelve defect structures with PBEsol, and then, with r²SCAN, the best at each charge that the defect held. A relaxation stops, often at its first step in the second functional, once it is predicted to gain under 4 meV more in the first or 8 meV in the second, and that gain is counted. One that runs out of steps may have up to 50 meV left. The size correction (after Kumagai and Oba) uses a static permittivity of 13 to 22 by axis. Of three sites it is on the one that is lowest at a charge of +2, by 0.82 and 0.97 eV in PBEsol. Its other charges were started only there, and on another site its levels may differ. Of the six sites that O has, only three were calculated.", "VASP then ran HSE06 on five of the defect's structures and on the perfect cell, with the atoms held. Those are the states that were stable in r²SCAN or might become so, and the hybrid hasn't tested any other charge. The valence-band top is the perfect cell's highest level, moved by r²SCAN's step from its k-point to the true top, and the gap of 4.5 eV is HSE06's by our DFT code. These values leave out spin–orbit coupling, which narrows the ground state's gap by 0.02 eV.", "As the Fermi level rises through the gap, the defect's charge goes from +2 to +1, then 0, then −1, then −2. (+2/+1) lies 2.18 eV above the valence-band top and 2.36 eV below the conduction-band bottom. (+1/0) lies 2.72 eV above the valence-band top and 1.83 eV below the conduction-band bottom. (0/−1) lies 4.09 eV above the valence-band top and 0.45 eV below the conduction-band bottom. (−1/−2) lies 4.38 eV above the valence-band top and 0.16 eV below the conduction-band bottom.", "Counting from the valence-band top, the study from r²SCAN's energies, in the same gap, has (+2/+1) at 2.06 eV; (+1/0) at 2.65 eV; (0/−1) at 3.95 eV; (−1/−2) at 4.26 eV.", "At a charge of +2, its 3 nearest Hf (at first 2.02 to 2.15 Å away) move about 0.25 Å outwards. At a charge of +1, with one unpaired electron and 71% of the atoms' spin on three Hf, its 3 nearest Hf (at first 2.02 to 2.15 Å away) move about 0.15 Å outwards. At a charge of 0, its 3 nearest Hf (at first 2.02 to 2.15 Å away) move by under 0.05 Å on average. At a charge of −1, with one unpaired electron and 72% of the atoms' spin on three Hf, its 3 nearest Hf (at first 2.02 to 2.15 Å away) move about 0.1 Å inwards. At a charge of −2, its 3 nearest Hf (at first 2.02 to 2.15 Å away) move about 0.15 Å inwards.", "That near the conduction-band bottom, and at so high a charge, (−1/−2) may not lie in the gap at all, given the error of the correction for the cell's size.", "HSE06 often makes so wide a gap too narrow, by a few tenths of an eV or, in the widest, by over 2 eV, so levels may lie further from one edge or both than is given, and one just inside the true gap may be missed.", "The remaining notes are on the crystal's structure and ground state.", "The crystal lies 58 meV per atom above another structure of this formula, one from our own calculations in space group Cmc2_1."]}, "run_times": {"this_property": ["Our DFT code, r²SCAN single point (16 atoms, 48 k-points): 26 s on 4 vCPUs (Intel Xeon).", "Our DFT code, HSE06 single point with band energies (16 atoms, 24 k-points, bands at 5 k-points): 3.0 min on 16 vCPUs (Intel Xeon).", "Our DFT code, r²SCAN single point with band energies (16 atoms, 96 k-points, bands at 4 k-points): 47 s on 4 vCPUs (Intel Xeon).", "Our DFT code, r²SCAN DFPT Γ-point phonons, permittivity and Born charges with their ground state (16 atoms, 48 k-points, further k-points of its own for the field's response): 94 s on 16 vCPUs (Intel Xeon).", "pydefect, finite-size charge corrections, 18 runs: 2 to 5 s each on 4 vCPUs (Intel Xeon), summing to 46 s.", "Its runs, timed or not, include those on the perfect crystal, and the semilocal search for the defect's structures."]}}